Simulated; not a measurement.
{"material": "amorphous Al₀.₈Si₀.₂O₁.₃₇N₀.₁₅ on GaAs", "family": "amorphous insulators on silicon, germanium and other cubic channels", "design": {"channel": "GaAs", "host": "Al", "guest": "Si", "share": 0.2, "nitrogen": 0.1}, "what": "one periodic stack of amorphous Al₀.₈Si₀.₂O₁.₃₇N₀.₁₅ and GaAs(001), with two interfaces", "formula": "Al48Ga48As40N10O93Si12", "method": "A stack is periodic, with two abrupt interfaces on GaAs(001), and has no native oxide, interlayer, hydrogen or fixed charge. Both of the channel's faces end in Ga. The insulator has just enough extra anions to take the electrons of the faces' cut bonds. The insulator was melted and quenched between the faces by the learned potential PET-MAD, with every mass set to 25 u, under restraints that keep the channel whole, its back bonds free of anions, the anions apart and the film unpolarised. Then r²SCAN relaxed it for up to about eight steps at one k-point, with the channel's inner planes held, and lined up the two sides by the potentials at their atoms. The insulator's edges are medians over 6 cells of the glass alone, which PET-MAD quenched and r²SCAN relaxed. They are from PBE0 with 1/ε∞ of exact exchange, in one snapshot of PET-MAD's zero-point and 300 K vibrations. The channel's edges are HSE06's at r²SCAN's lattice, with the valence edge raised as spin–orbit coupling raises r²SCAN's. The code is our DFT code, but for the channel's lattice and spin–orbit shift and the glass's ε∞, which are VASP's.", "check_against_measurements": {"summary": "This method failed its check, against internal photoemission from one group on 12 channels and photoemission from seven groups on silicon. Between channels, a change in the insulator's conduction edge over the channel's valence edge was 0.68 eV off (root mean square), where 0.5 was allowed and predicting no change gives 0.70. A change of insulator was 0.69 eV off for electrons, against 0.64, and 0.87 for holes, against 0.92. Without silica, both were about twice as far off as predicting no change. Against internal photoemission, the conduction edges of insulators other than silica lay 0.5 eV too low on silicon, on average, and 0.5 eV too high on germanium. Barriers for holes were 0.7 eV too high on average, and Al₂O₃'s and HfO₂'s on silicon 0.9 to 2.3 eV too high. Nine of the alloy channels weren't compared, SiGe among them. The channel's gap, which the barrier for electrons subtracts, is unchecked, as are the density, the permittivity and the bonds.", "properties": {}}, "caveats": ["The potential feels no long-range field, and it sets where the ions near the interface end up, and so the interface's dipole. Melting eight pairs again in r²SCAN moved their mean barriers by up to 0.7 eV, and the standard errors leave that out.", "A stack has a gap if r²SCAN gives it over 0.3 eV at its one k-point. The others are averaged in, and the mean is unsound if they are the majority.", "By our own rule, a cell is partly crystallised if its cations' strongest Bragg peak is over half a perfect crystal's. Glassy ones have 0.15 to 0.4 of it, and some lie between.", "The hybrid's gaps of these glasses can miss those of real films by about 2 eV either way. Silica's is 9.9 eV against a measured 8.9 (Afanas'ev and Stesmans, 2000)."], "against_photoemission": "This very pair wasn't compared. In the check's Al₂O₃ on GaAs, the insulator's conduction edge over the channel's valence edge is 0.12 eV below one group's measured value, and the barrier for holes is 1.19 eV above what follows from that group's gap of the insulator. Nitrogen moves the valence edge, and this design may miss by another amount.", "this_stack": {"electron_barrier_ev": 2.504, "hole_barrier_ev": 3.283, "r2scan_gap_at_one_k_point_ev": 1.667}, "mean_of_all_stacks": {"electron_barrier_ev": 2.447, "hole_barrier_ev": 3.341, "percent_with_a_gap": 100.0}, "partly_crystallised": false, "strongest_bragg_peak_of_the_cations": 0.222, "mean_atom_of_the_channel_faces": {"bonds_to_insulator_anions": 2.0, "bonds_to_insulator_cations": 0.438, "bonds_along_the_face": 0.0, "share_with_under_four_bonds": 0.0}, "largest_force_left_ev_angstrom": 0.056, "quench_ps": 13.8, "structure_from_learned_potential": {"lattice_angstrom": [[11.336, 0.0, 0.0], [0.0, 11.336, 0.0], [0.0, 0.0, 32.317]], "sites_fractional": [["Ga", 0.004, 0.0293, 0.4316], ["Ga", 0.2874, 0.3088, 0.4376], ["Ga", 0.0199, 0.4941, 0.4358], ["Ga", 0.2371, 0.6991, 0.4488], ["Ga", 0.5116, 0.9907, 0.4422], ["Ga", 0.7287, 0.2288, 0.447], ["Ga", 0.4954, 0.5168, 0.4432], ["Ga", 0.7719, 0.7688, 0.4226], ["As", 0.1395, 0.3815, 0.3888], ["As", 0.3801, 0.1297, 0.4025], ["As", 0.1303, 0.8691, 0.403], ["As", 0.3789, 0.6345, 0.3944], ["As", 0.6248, 0.3797, 0.4024], ["As", 0.8696, 0.1466, 0.3919], ["As", 0.6283, 0.8861, 0.389], ["As", 0.8895, 0.6199, 0.3912], ["Ga", 0.0042, 0.2559, 0.3493], ["Ga", 0.2522, 0.0018, 0.3557], ["Ga", 0.0091, 0.7564, 0.3512], ["Ga", 0.2594, 0.5091, 0.3483], ["Ga", 0.5014, 0.2518, 0.3543], ["Ga", 0.7589, 0.0115, 0.3487], ["Ga", 0.503, 0.7548, 0.349], ["Ga", 0.7496, 0.4969, 0.3523], ["As", 0.125, 0.125, 0.3069], ["As", 0.375, 0.375, 0.3069], ["As", 0.125, 0.625, 0.3069], ["As", 0.375, 0.875, 0.3069], ["As", 0.625, 0.125, 0.3069], ["As", 0.875, 0.375, 0.3069], ["As", 0.625, 0.625, 0.3069], ["As", 0.875, 0.875, 0.3069], ["Ga", 0.0, 0.0, 0.2631], ["Ga", 0.25, 0.25, 0.2631], ["Ga", 0.0, 0.5, 0.2631], ["Ga", 0.25, 0.75, 0.2631], ["Ga", 0.5, 0.0, 0.2631], ["Ga", 0.75, 0.25, 0.2631], ["Ga", 0.5, 0.5, 0.2631], ["Ga", 0.75, 0.75, 0.2631], ["As", 0.125, 0.375, 0.2192], ["As", 0.375, 0.125, 0.2192], ["As", 0.125, 0.875, 0.2192], ["As", 0.375, 0.625, 0.2192], ["As", 0.625, 0.375, 0.2192], ["As", 0.875, 0.125, 0.2192], ["As", 0.625, 0.875, 0.2192], ["As", 0.875, 0.625, 0.2192], ["Ga", 0.0, 0.25, 0.1754], ["Ga", 0.25, 0.0, 0.1754], ["Ga", 0.0, 0.75, 0.1754], ["Ga", 0.25, 0.5, 0.1754], ["Ga", 0.5, 0.25, 0.1754], ["Ga", 0.75, 0.0, 0.1754], ["Ga", 0.5, 0.75, 0.1754], ["Ga", 0.75, 0.5, 0.1754], ["As", 0.125, 0.125, 0.1315], ["As", 0.375, 0.375, 0.1315], ["As", 0.125, 0.625, 0.1315], ["As", 0.375, 0.875, 0.1315], ["As", 0.625, 0.125, 0.1315], ["As", 0.875, 0.375, 0.1315], ["As", 0.625, 0.625, 0.1315], ["As", 0.875, 0.875, 0.1315], ["Ga", 0.9928, 0.0072, 0.0882], ["Ga", 0.2493, 0.2501, 0.0877], ["Ga", 0.0004, 0.5007, 0.0877], ["Ga", 0.2466, 0.7523, 0.0912], ["Ga", 0.5058, 0.9988, 0.0851], ["Ga", 0.7496, 0.248, 0.086], ["Ga", 0.5046, 0.497, 0.0876], ["Ga", 0.7449, 0.752, 0.0862], ["As", 0.1162, 0.3655, 0.0434], ["As", 0.3797, 0.1314, 0.0419], ["As", 0.1251, 0.8816, 0.0487], ["As", 0.3718, 0.6286, 0.0515], ["As", 0.6299, 0.3737, 0.0402], ["As", 0.8665, 0.1196, 0.0407], ["As", 0.6215, 0.8702, 0.0366], ["As", 0.8757, 0.6279, 0.0441], ["Ga", 0.9882, 0.2456, 0.9966], ["Ga", 0.2644, 0.9852, 0.006], ["Ga", 0.9812, 0.7833, 0.0071], ["Ga", 0.2601, 0.4885, 0.0117], ["Ga", 0.4811, 0.2726, 0.9953], ["Ga", 0.7611, 0.9814, 0.9912], ["Ga", 0.4716, 0.7481, 0.9992], ["Ga", 0.7758, 0.4865, 0.9991], ["O", 0.955, 0.3656, 0.553], ["Si", 0.0335, 0.915, 0.5706], ["O", 0.3277, 0.667, 0.4967], ["O", 0.6978, 0.4328, 0.5928], ["Al", 0.8852, 0.2845, 0.8545], ["Al", 0.4164, 0.8879, 0.85], ["O", 0.942, 0.4111, 0.8828], ["O", 0.9587, 0.2243, 0.7242], ["Al", 0.9187, 0.0875, 0.6991], ["Si", 0.4965, 0.7041, 0.6003], ["O", 0.4937, 0.8104, 0.6323], ["O", 0.0601, 0.0165, 0.6891], ["O", 0.9049, 0.7995, 0.7869], ["O", 0.4969, 0.2122, 0.9372], ["Si", 0.8497, 0.8916, 0.4972], ["O", 0.4782, 0.4332, 0.8171], ["O", 0.8691, 0.3234, 0.8027], ["Si", 0.6484, 0.5081, 0.6357], ["N", 0.4357, 0.9576, 0.9003], ["O", 0.2133, 0.2417, 0.6956], ["O", 0.0282, 0.7298, 0.9546], ["O", 0.0867, 0.1371, 0.461], ["Al", 0.8163, 0.0531, 0.6099], ["Al", 0.1864, 0.063, 0.8168], ["Al", 0.5881, 0.9267, 0.6394], ["O", 0.8671, 0.4587, 0.7384], ["Al", 0.4648, 0.7405, 0.5015], ["O", 0.6161, 0.6307, 0.6119], ["Al", 0.7664, 0.1187, 0.8968], ["O", 0.8228, 0.0983, 0.6592], ["O", 0.868, 0.9493, 0.721], ["Al", 0.4842, 0.0644, 0.6926], ["O", 0.9527, 0.9181, 0.8917], ["Si", 0.6828, 0.644, 0.8315], ["Si", 0.7747, 0.8506, 0.7943], ["O", 0.6398, 0.0877, 0.8677], ["Al", 0.2751, 0.5194, 0.6053], ["O", 0.6789, 0.8316, 0.7558], ["O", 0.6141, 0.9657, 0.69], ["O", 0.8969, 0.1231, 0.8637], ["O", 0.7547, 0.764, 0.9349], ["O", 0.7504, 0.6992, 0.5545], ["O", 0.8115, 0.1997, 0.5871], ["Al", 0.2477, 0.7511, 0.7594], ["O", 0.5307, 0.7726, 0.5543], ["Al", 0.423, 0.9568, 0.7691], ["O", 0.6184, 0.0977, 0.4642], ["O", 0.0795, 0.3037, 0.6146], ["O", 0.65, 0.6107, 0.8786], ["O", 0.1618, 0.1233, 0.7642], ["O", 0.239, 0.7827, 0.9076], ["O", 0.3935, 0.411, 0.9878], ["O", 0.0401, 0.1864, 0.9491], ["Al", 0.9755, 0.2216, 0.5781], ["O", 0.761, 0.5131, 0.6645], ["O", 0.2738, 0.2574, 0.9241], ["Al", 0.1585, 0.6724, 0.9342], ["O", 0.9863, 0.738, 0.6749], ["O", 0.1272, 0.3754, 0.7691], ["Si", 0.3996, 0.2919, 0.9062], ["Al", 0.7123, 0.9899, 0.7339], ["O", 0.0217, 0.5399, 0.8136], ["O", 0.4255, 0.2393, 0.8603], ["O", 0.9338, 0.5624, 0.5969], ["N", 0.1305, 0.858, 0.7417], ["O", 0.7244, 0.7809, 0.834], ["O", 0.5377, 0.274, 0.6182], ["Al", 0.6688, 0.2711, 0.5811], ["Al", 0.8272, 0.2947, 0.746], ["O", 0.5358, 0.4709, 0.6614], ["O", 0.3689, 0.4346, 0.4685], ["Al", 0.2409, 0.484, 0.5013], ["O", 0.2516, 0.5723, 0.9602], ["O", 0.5569, 0.0529, 0.7542], ["O", 0.224, 0.0164, 0.951], ["O", 0.6801, 0.3585, 0.735], ["Al", 0.3356, 0.1964, 0.7312], ["Al", 0.6018, 0.2251, 0.7421], ["N", 0.3452, 0.0288, 0.7223], ["N", 0.1366, 0.0969, 0.8706], ["O", 0.3186, 0.3933, 0.6378], ["Al", 0.2334, 0.6897, 0.8559], ["O", 0.2039, 0.4745, 0.5562], ["Si", 0.4685, 0.1536, 0.5984], ["Al", 0.1687, 0.1454, 0.9236], ["Al", 0.7225, 0.6412, 0.5022], ["Si", 0.0081, 0.0232, 0.8644], ["O", 0.6248, 0.6141, 0.7266], ["O", 0.3096, 0.9673, 0.8119], ["O", 0.9276, 0.3923, 0.4618], ["O", 0.7094, 0.9271, 0.6049], ["O", 0.8723, 0.9756, 0.4588], ["O", 0.1223, 0.6087, 0.8866], ["N", 0.5734, 0.1433, 0.5602], ["Al", 0.3178, 0.901, 0.9308], ["O", 0.1337, 0.5599, 0.6233], ["N", 0.4755, 0.2305, 0.7024], ["O", 0.8939, 0.895, 0.9763], ["Al", 0.9047, 0.8075, 0.9262], ["Al", 0.7983, 0.5528, 0.572], ["Si", 0.7508, 0.6351, 0.9141], ["O", 0.9591, 0.0323, 0.5895], ["O", 0.7361, 0.9527, 0.5254], ["Al", 0.1692, 0.5122, 0.7869], ["Al", 0.0187, 0.6734, 0.628], ["O", 0.2783, 0.1214, 0.5105], ["O", 0.7557, 0.994, 0.7976], ["O", 0.0936, 0.1758, 0.5446], ["Al", 0.5458, 0.0658, 0.9122], ["O", 0.8823, 0.3597, 0.9783], ["O", 0.5816, 0.2232, 0.8002], ["Al", 0.1829, 0.0039, 0.7241], ["N", 0.3167, 0.1683, 0.6017], ["Al", 0.9895, 0.5566, 0.8671], ["O", 0.7873, 0.5084, 0.5191], ["Al", 0.2222, 0.2659, 0.6372], ["Al", 0.2334, 0.0905, 0.5616], ["Al", 0.8407, 0.3901, 0.9267], ["O", 0.426, 0.4322, 0.9064], ["O", 0.746, 0.1527, 0.7373], ["O", 0.3606, 0.25, 0.7816], ["O", 0.4937, 0.0513, 0.635], ["O", 0.3578, 0.8602, 0.9827], ["Al", 0.6164, 0.062, 0.8126], ["O", 0.965, 0.8875, 0.5264], ["Si", 0.4585, 0.2944, 0.8146], ["Al", 0.0545, 0.4531, 0.5869], ["O", 0.779, 0.5572, 0.8129], ["Al", 0.7231, 0.5025, 0.7173], ["O", 0.0417, 0.9784, 0.8168], ["O", 0.4946, 0.6447, 0.9579], ["O", 0.5584, 0.648, 0.8048], ["Al", 0.4272, 0.5765, 0.8263], ["N", 0.754, 0.5144, 0.9434], ["O", 0.3841, 0.6222, 0.5957], ["O", 0.7785, 0.2738, 0.8973], ["Al", 0.4065, 0.525, 0.9483], ["O", 0.522, 0.9365, 0.8149], ["O", 0.4108, 0.7957, 0.756], ["N", 0.7957, 0.7628, 0.4784], ["O", 0.2268, 0.6055, 0.7498], ["O", 0.1897, 0.3279, 0.4873], ["Al", 0.8941, 0.4813, 0.79], ["O", 0.1688, 0.9542, 0.5671], ["O", 0.0225, 0.7966, 0.5963], ["O", 0.5716, 0.6248, 0.4844], ["Al", 0.4605, 0.3421, 0.6599], ["Al", 0.6824, 0.8387, 0.5599], ["O", 0.1402, 0.5692, 0.4683], ["O", 0.6979, 0.0533, 0.9416], ["Al", 0.9992, 0.8632, 0.7035], ["Si", 0.1575, 0.1899, 0.4989], ["O", 0.4705, 0.8741, 0.4772], ["Al", 0.5605, 0.7229, 0.7543], ["N", 0.7577, 0.2443, 0.505], ["Al", 0.6667, 0.11, 0.516], ["O", 0.1673, 0.7607, 0.8133], ["O", 0.2725, 0.55, 0.8286], ["Al", 0.8599, 0.3691, 0.5081], ["Al", 0.1051, 0.2579, 0.7382], ["O", 0.3874, 0.7288, 0.8486], ["Al", 0.0502, 0.8413, 0.7912], ["O", 0.8854, 0.6534, 0.8902]]}, "structure_after_r2scan": {"lattice_angstrom": [[11.336, 0.0, 0.0], [0.0, 11.336, 0.0], [0.0, 0.0, 32.317]], "sites_fractional": [["Ga", 0.9983, 0.0125, 0.4285], ["Ga", 0.2802, 0.2972, 0.4374], ["Ga", 0.0112, 0.4962, 0.436], ["Ga", 0.2338, 0.6913, 0.4497], ["Ga", 0.5149, 0.9858, 0.4424], ["Ga", 0.7285, 0.2238, 0.4468], ["Ga", 0.4866, 0.5087, 0.4451], ["Ga", 0.7795, 0.779, 0.4236], ["As", 0.1324, 0.377, 0.3901], ["As", 0.379, 0.1253, 0.403], ["As", 0.134, 0.8629, 0.4021], ["As", 0.3746, 0.6272, 0.395], ["As", 0.6227, 0.3767, 0.4036], ["As", 0.8659, 0.1398, 0.3918], ["As", 0.6247, 0.8805, 0.3888], ["As", 0.89, 0.6251, 0.3907], ["Ga", 0.0008, 0.2521, 0.3495], ["Ga", 0.252, 0.9997, 0.3554], ["Ga", 0.0104, 0.7566, 0.3503], ["Ga", 0.2545, 0.504, 0.349], ["Ga", 0.5008, 0.2511, 0.3548], ["Ga", 0.7538, 0.0066, 0.3486], ["Ga", 0.499, 0.7498, 0.3497], ["Ga", 0.7487, 0.4978, 0.3533], ["As", 0.125, 0.125, 0.3069], ["As", 0.375, 0.375, 0.3069], ["As", 0.125, 0.625, 0.3069], ["As", 0.375, 0.875, 0.3069], ["As", 0.625, 0.125, 0.3069], ["As", 0.875, 0.375, 0.3069], ["As", 0.625, 0.625, 0.3069], ["As", 0.875, 0.875, 0.3069], ["Ga", 0.0, 0.0, 0.2631], ["Ga", 0.25, 0.25, 0.2631], ["Ga", 0.0, 0.5, 0.2631], ["Ga", 0.25, 0.75, 0.2631], ["Ga", 0.5, 0.0, 0.2631], ["Ga", 0.75, 0.25, 0.2631], ["Ga", 0.5, 0.5, 0.2631], ["Ga", 0.75, 0.75, 0.2631], ["As", 0.125, 0.375, 0.2192], ["As", 0.375, 0.125, 0.2192], ["As", 0.125, 0.875, 0.2192], ["As", 0.375, 0.625, 0.2192], ["As", 0.625, 0.375, 0.2192], ["As", 0.875, 0.125, 0.2192], ["As", 0.625, 0.875, 0.2192], ["As", 0.875, 0.625, 0.2192], ["Ga", 0.0, 0.25, 0.1754], ["Ga", 0.25, 0.0, 0.1754], ["Ga", 0.0, 0.75, 0.1754], ["Ga", 0.25, 0.5, 0.1754], ["Ga", 0.5, 0.25, 0.1754], ["Ga", 0.75, 0.0, 0.1754], ["Ga", 0.5, 0.75, 0.1754], ["Ga", 0.75, 0.5, 0.1754], ["As", 0.125, 0.125, 0.1315], ["As", 0.375, 0.375, 0.1315], ["As", 0.125, 0.625, 0.1315], ["As", 0.375, 0.875, 0.1315], ["As", 0.625, 0.125, 0.1315], ["As", 0.875, 0.375, 0.1315], ["As", 0.625, 0.625, 0.1315], ["As", 0.875, 0.875, 0.1315], ["Ga", 0.9929, 0.0062, 0.0883], ["Ga", 0.2496, 0.2494, 0.0876], ["Ga", 0.0007, 0.4996, 0.0878], ["Ga", 0.2473, 0.7516, 0.0909], ["Ga", 0.5057, 0.9972, 0.0852], ["Ga", 0.7499, 0.2468, 0.086], ["Ga", 0.505, 0.4958, 0.0878], ["Ga", 0.7446, 0.7514, 0.0863], ["As", 0.1145, 0.3627, 0.0431], ["As", 0.3791, 0.129, 0.0417], ["As", 0.1236, 0.8794, 0.0483], ["As", 0.3715, 0.6255, 0.051], ["As", 0.6279, 0.3713, 0.0403], ["As", 0.8649, 0.1157, 0.0406], ["As", 0.6179, 0.8658, 0.0365], ["As", 0.875, 0.6258, 0.0443], ["Ga", 0.9861, 0.2414, 0.9964], ["Ga", 0.2629, 0.9829, 0.0059], ["Ga", 0.9786, 0.7814, 0.0071], ["Ga", 0.2587, 0.4852, 0.0116], ["Ga", 0.4791, 0.2697, 0.9949], ["Ga", 0.757, 0.9763, 0.9917], ["Ga", 0.4681, 0.7435, 0.9979], ["Ga", 0.7749, 0.4823, 0.0], ["O", 0.956, 0.3608, 0.5514], ["Si", 0.0381, 0.8793, 0.5672], ["O", 0.3251, 0.6805, 0.496], ["O", 0.7078, 0.3877, 0.5995], ["Al", 0.8804, 0.275, 0.8563], ["Al", 0.4107, 0.8766, 0.8507], ["O", 0.9351, 0.4038, 0.8837], ["O", 0.9527, 0.2155, 0.7253], ["Al", 0.9072, 0.0796, 0.7006], ["Si", 0.5109, 0.6742, 0.5985], ["O", 0.5215, 0.7696, 0.6343], ["O", 0.0521, 0.0103, 0.6904], ["O", 0.8979, 0.7859, 0.787], ["O", 0.4911, 0.2062, 0.9365], ["Si", 0.8503, 0.8684, 0.4956], ["O", 0.4721, 0.4223, 0.8162], ["O", 0.8626, 0.3122, 0.8043], ["Si", 0.6521, 0.4718, 0.6367], ["N", 0.4311, 0.949, 0.9003], ["O", 0.2083, 0.2282, 0.6954], ["O", 0.0222, 0.7234, 0.9549], ["O", 0.065, 0.1196, 0.4628], ["Al", 0.8262, 0.027, 0.6108], ["Al", 0.1797, 0.0512, 0.8172], ["Al", 0.5887, 0.9046, 0.6399], ["O", 0.8578, 0.448, 0.7406], ["Al", 0.4653, 0.7386, 0.5017], ["O", 0.6301, 0.5851, 0.6035], ["Al", 0.7601, 0.1097, 0.8976], ["O", 0.8209, 0.0908, 0.6578], ["O", 0.86, 0.9363, 0.7199], ["Al", 0.4767, 0.0456, 0.6919], ["O", 0.945, 0.9081, 0.8914], ["Si", 0.6747, 0.6337, 0.8331], ["Si", 0.768, 0.8368, 0.7948], ["O", 0.6348, 0.0784, 0.8678], ["Al", 0.2757, 0.5026, 0.6044], ["O", 0.6723, 0.816, 0.7563], ["O", 0.6097, 0.9517, 0.6899], ["O", 0.8898, 0.1135, 0.8639], ["O", 0.7477, 0.7574, 0.9359], ["O", 0.7569, 0.7006, 0.5557], ["O", 0.822, 0.1691, 0.5838], ["Al", 0.24, 0.7393, 0.7596], ["O", 0.5353, 0.7565, 0.5548], ["Al", 0.4164, 0.9444, 0.7696], ["O", 0.6214, 0.0932, 0.4632], ["O", 0.0761, 0.2919, 0.6137], ["O", 0.6421, 0.6024, 0.8801], ["O", 0.1574, 0.1122, 0.7645], ["O", 0.2327, 0.7779, 0.9075], ["O", 0.3912, 0.4071, 0.9871], ["O", 0.0344, 0.1819, 0.9483], ["Al", 0.9722, 0.2229, 0.5765], ["O", 0.7559, 0.5006, 0.6673], ["O", 0.2675, 0.2521, 0.9227], ["Al", 0.1533, 0.6678, 0.9344], ["O", 0.9842, 0.7411, 0.6684], ["O", 0.1228, 0.3642, 0.7693], ["Si", 0.3945, 0.2854, 0.9056], ["Al", 0.7056, 0.9747, 0.7345], ["O", 0.0147, 0.5297, 0.8146], ["O", 0.4212, 0.2305, 0.86], ["O", 0.926, 0.5463, 0.6001], ["N", 0.1223, 0.8455, 0.7409], ["O", 0.7177, 0.7701, 0.8349], ["O", 0.5341, 0.2448, 0.6201], ["Al", 0.6725, 0.2386, 0.5863], ["Al", 0.8215, 0.2837, 0.7475], ["O", 0.5328, 0.4498, 0.6603], ["O", 0.3577, 0.423, 0.4691], ["Al", 0.2257, 0.4594, 0.5012], ["O", 0.2479, 0.5675, 0.9598], ["O", 0.5529, 0.0392, 0.7542], ["O", 0.2206, 0.0132, 0.9511], ["O", 0.6733, 0.3423, 0.7352], ["Al", 0.3309, 0.1816, 0.7311], ["Al", 0.5964, 0.2075, 0.7415], ["N", 0.3386, 0.0139, 0.7224], ["N", 0.1289, 0.0878, 0.8703], ["O", 0.3164, 0.374, 0.636], ["Al", 0.2263, 0.6807, 0.8559], ["O", 0.2005, 0.4592, 0.5559], ["Si", 0.4649, 0.1293, 0.598], ["Al", 0.163, 0.1395, 0.9229], ["Al", 0.7126, 0.6281, 0.505], ["Si", 0.0009, 0.0133, 0.8643], ["O", 0.6118, 0.5972, 0.7282], ["O", 0.3032, 0.9562, 0.8122], ["O", 0.9079, 0.4092, 0.4634], ["O", 0.7063, 0.9168, 0.6046], ["O", 0.8695, 0.9278, 0.45], ["O", 0.1158, 0.6028, 0.887], ["N", 0.5753, 0.1213, 0.5607], ["Al", 0.3122, 0.8957, 0.9309], ["O", 0.1345, 0.5431, 0.6235], ["N", 0.4708, 0.2112, 0.7016], ["O", 0.8891, 0.8901, 0.9764], ["Al", 0.8979, 0.7994, 0.9268], ["Al", 0.7857, 0.5558, 0.5774], ["Si", 0.7432, 0.6281, 0.9155], ["O", 0.956, 0.9686, 0.594], ["O", 0.7436, 0.9433, 0.523], ["Al", 0.1621, 0.501, 0.7877], ["Al", 0.0209, 0.658, 0.6259], ["O", 0.2657, 0.1045, 0.5093], ["O", 0.7491, 0.9803, 0.7971], ["O", 0.0824, 0.1547, 0.5456], ["Al", 0.5397, 0.058, 0.9124], ["O", 0.8794, 0.3557, 0.9793], ["O", 0.577, 0.2099, 0.8], ["Al", 0.1758, 0.9927, 0.7245], ["N", 0.3124, 0.1495, 0.6003], ["Al", 0.9828, 0.5493, 0.8683], ["O", 0.766, 0.4964, 0.5266], ["Al", 0.218, 0.2492, 0.6364], ["Al", 0.2266, 0.0708, 0.5609], ["Al", 0.8341, 0.3829, 0.9278], ["O", 0.421, 0.4262, 0.9053], ["O", 0.7438, 0.138, 0.7365], ["O", 0.3579, 0.2375, 0.7809], ["O", 0.4832, 0.0209, 0.6337], ["O", 0.3535, 0.8562, 0.9829], ["Al", 0.6108, 0.0493, 0.8132], ["O", 0.9719, 0.8738, 0.5209], ["Si", 0.4547, 0.283, 0.8141], ["Al", 0.0505, 0.4443, 0.5877], ["O", 0.7702, 0.5458, 0.8146], ["Al", 0.7135, 0.4889, 0.7196], ["O", 0.0344, 0.9676, 0.8165], ["O", 0.4893, 0.6413, 0.9561], ["O", 0.5507, 0.6373, 0.8064], ["Al", 0.4201, 0.564, 0.8279], ["N", 0.7469, 0.5072, 0.9445], ["O", 0.3948, 0.5965, 0.5953], ["O", 0.7741, 0.2644, 0.8988], ["Al", 0.4022, 0.5202, 0.9473], ["O", 0.5155, 0.9248, 0.8152], ["O", 0.4038, 0.783, 0.7562], ["N", 0.787, 0.7422, 0.479], ["O", 0.2185, 0.5938, 0.7501], ["O", 0.176, 0.3091, 0.4866], ["Al", 0.8859, 0.4705, 0.7921], ["O", 0.1693, 0.9322, 0.5647], ["O", 0.0442, 0.7483, 0.5841], ["O", 0.5624, 0.6138, 0.4855], ["Al", 0.4554, 0.3217, 0.6595], ["Al", 0.6833, 0.8354, 0.5586], ["O", 0.1392, 0.5589, 0.4686], ["O", 0.691, 0.0459, 0.9421], ["Al", 0.9939, 0.8571, 0.7017], ["Si", 0.1435, 0.1709, 0.4989], ["O", 0.489, 0.8752, 0.4811], ["Al", 0.5517, 0.709, 0.7554], ["N", 0.761, 0.2341, 0.5041], ["Al", 0.6703, 0.0997, 0.5154], ["O", 0.1604, 0.7507, 0.813], ["O", 0.2653, 0.5394, 0.829], ["Al", 0.8488, 0.3683, 0.5099], ["Al", 0.1004, 0.2465, 0.7385], ["O", 0.3806, 0.7173, 0.8493], ["Al", 0.0426, 0.8302, 0.7909], ["O", 0.8781, 0.6459, 0.8912]]}, "definitions": "The barrier for holes is the channel's valence edge less the insulator's, and that for electrons is the insulator's conduction edge less the channel's. By our own rule, the glass's valence edge passes over one filled level for every 20 anions, which in oxides usually puts it 0.2 to 0.7 eV under the highest, and with nitrogen can put it further. Its conduction edge passes over up to as many empty levels that are spread over fewer than ten atoms.", "run_times": ["r²SCAN and HSE06 on the channel's crystal in our DFT code (8 atoms): 46 s on 16 vCPUs (Intel Xeon).", "melt, quench and vibrations of the glass with PET-MAD, 6 runs (126 atoms): 1,116 to 2,886 s each on 4 vCPUs (AMD EPYC, Intel Xeon).", "r²SCAN relaxation of the glass in our DFT code, 6 runs (126 atoms): 120 to 196 s each on 16 vCPUs (AMD EPYC, Intel Xeon).", "levels of the glass in our DFT code, once with HSE06 and twice with dielectric-dependent PBE0, 6 runs (126 atoms): 139 to 372 s each on 16 vCPUs (AMD EPYC).", "melt and quench of the insulator on the channel with PET-MAD, 10 runs (251 atoms): 688 to 3,510 s each on 16 vCPUs (AMD EPYC, Intel Xeon).", "r²SCAN relaxation of the stack in our DFT code, 10 runs (251 atoms): 150 to 389 s each on 16 vCPUs (AMD EPYC, Intel Xeon)."]}